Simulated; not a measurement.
{"formula": "CoO2", "space_group": "C2/m", "property": "relaxed structure and formation energy", "method": {"name": "r²SCAN+U (U = 2.3 eV on Co)", "program": "dft", "known_error": "On oxides and halides with a U in our tests, it missed measured formation enthalpies by 0.03 eV per atom and volumes by 1% on average. Its competing phases and elements may have used any of our builds. Put on one zero, their energies agreed within 0.13 meV per atom in nine of ten, but about one magnetic run in fifty ended in another state."}, "notes": ["A learned potential took the relaxation's first steps, and DFT finished it. No distortion of lower symmetry was looked for, except any that an order of spins or orbitals brings, so the crystal may be unstable against one.", "The hull is built from a list of measured and predicted phases of these elements, in the same method. Most of those were relaxed by a learned potential and then loosely by DFT, which in a few left the potential's cell as it was.", "The energies of the metals with a U, and of O₂, F₂ and Cl₂, each have a shift that is fitted to measured formation enthalpies.", "The states at the Fermi level are averaged over about 0.1 eV.", "A label such as Co1 counts that element's sites, in the structure's order.", "A crystal with this formula and space group has been made, but this one began from another, predicted structure, and needn't have the same arrangement of atoms.", "The formation energy is relative to Co's fitted energy and O₂'s fitted energy.", "r²SCAN+U can choose the wrong magnetic order, or give one to a crystal that really has none."], "caution": "Some of these results are doubtful; see the notes after them.", "values": {"formation_energy_eV_per_atom": -0.867, "energy_above_hull_meV_per_atom": 151, "band_gap_eV": 0.0, "states_at_fermi_level_per_eV_per_atom": 0.14, "unenhanced_sommerfeld_coefficient_mJ_per_K2_per_mol_of_atoms": 0.33, "density_g_per_cm3": 5.63, "volume_Å3_per_atom": 8.94, "magnetic_order": "antiferromagnetic", "kind_of_order_is_decided_in_this_method": true, "net_moment_μB_per_formula_unit": 0.0, "dimensions_of_bonding": 3, "is_polar": false, "nearest_neighbours_Å": {"Co–O": 1.8}, "neighbours": {"Co1": "6 O (2 at 1.83 and 4 at 1.85 Å) [CoO₆ octahedron, angles 80 to 100°]", "Co2": "6 O (1 at 1.80, 3 at 1.85 and 2 at 1.88 Å) [CoO₆ octahedron, angles 80 to 101°]", "O1": "3 Co (1 at 1.83 and 2 at 1.85 Å)", "O2": "3 Co (1 at 1.85 and 2 at 1.88 Å)", "O3": "3 Co (1 at 1.80 and 2 at 1.85 Å)"}, "shortest_distances_of_other_pairs_Å": {"Co–Co": 2.82}, "lowest_mixture_of_other_formulas": [{"formula": "Co3O4", "space_group": "Fd-3m", "share_of_atoms": 0.778, "formation_energy_eV_per_atom": -1.309, "structure_is_from": "the Materials Project"}, {"formula": "O2", "share_of_atoms": 0.222}], "energy_above_that_mixture_meV_per_atom": 151}, "measured": ["Measured on CoO2 (Cm): volume 10.12 Å³/atom (diffraction)."], "structure": {"cell": {"a": 13.274, "b": 2.839, "c": 4.271, "beta": 91.08}, "sites": [["Co", "2a", 0, 0, 0], ["Co", "4i", 0.3417, 0, 0.4897], ["O", "4i", 0.1034, 0, 0.2897], ["O", "4i", 0.2244, 0, 0.7154], ["O", "4i", 0.4414, 0, 0.2081]], "relaxed_in": "r²SCAN+U (U = 2.3 eV on Co)", "before_relaxation": {"source": "a guess, made by putting other elements into another crystal's structure, and relaxing or resizing it with learned potentials", "space_group": "C2/m", "cell": {"a": 13.202, "b": 2.824, "c": 4.309, "beta": 91.69}, "sites": [["Co", "2a", 0, 0, 0], ["Co", "4i", 0.3423, 0, 0.4828], ["O", "4i", 0.1006, 0, 0.3044], ["O", "4i", 0.2263, 0, 0.718], ["O", "4i", 0.4387, 0, 0.1951]]}}, "notes_on_the_results": {"notes": ["Through its 6 O, Co1 shares edges with 2 Co, and corners with 8 Co (Co–O–Co 129 to 130°). Through its 6 O, Co2 shares edges with 4 Co, and corners with 4 Co (Co–O–Co 129 to 130°).", "Another structure of this formula, one from our own calculations in space group Pnnm, lies 23 meV per atom below the crystal. That structure has a formation energy of −0.890 eV per atom and 8.4 Å³ per atom, and is listed with 6 atoms in its primitive cell. On its own mesh of k-points, that structure's gap is zero in r²SCAN+U (a full calculation may find another magnetic order, and a gap that differs by about 1 eV).", "The relaxed crystal is itself among the listed phases.", "Occupations of the d shells' natural orbitals, out of 1 for each spin, with U = 2.3 eV on Co: Co1, majority 1.00, 0.99, 0.98, 0.43, 0.40 and minority 0.99, 0.93, 0.62, 0.42, 0.39; Co2, majority 0.99 × 3, 0.49, 0.47 and minority 0.99, 0.94, 0.44, 0.43, 0.39.", "The electrons with a U may settle in several states, and this is the lowest that a search found in this cell.", "It has no gap, as the valence and conduction bands overlap, by at least 0.30 eV.", "The crystal comes out as a metal with its U, which suits insulators: a U favours moments, and an order of charges or orbitals that would open a gap can be missed."]}, "run_times": {"relaxation_and_ground_state": ["The learned potential PET-OMat, first guess at the structure, which DFT may not use (9 atoms): 10 s on 4 vCPUs (AMD EPYC).", "r²SCAN+U single point, 28 runs: from 7 s (18 atoms, 30 k-points, spin-polarised, light settings) to 41 s (9 atoms, 135 k-points, spin-polarised) on 4 vCPUs (AMD EPYC), summing to 7.7 min.", "r²SCAN+U single point, 18 runs (spin-polarised): from 7 s (18 atoms, 192 k-points, light settings) to 34 s (18 atoms, 640 k-points) on 16 vCPUs (AMD EPYC), summing to 4.9 min.", "r²SCAN+U search for the lowest filling of the orbitals, 3 runs (spin-polarised, light settings): from 12 s (18 atoms, 18 k-points) to 2.5 min (9 atoms, 35 k-points) on 4 vCPUs (AMD EPYC), summing to 3.2 min.", "r²SCAN+U relaxation, 5 runs (spin-polarised): from 14 s (18 atoms, 120 k-points, 5 steps) to 63 s (18 atoms, 240 k-points, 14 steps) on 16 vCPUs (AMD EPYC), summing to 2.8 min.", "r²SCAN+U single point with band energies, 3 runs (18 atoms, 640 k-points, spin-polarised): from 26 s (bands at 15 k-points) to 47 s (bands at 367 k-points) on 16 vCPUs (AMD EPYC), summing to 1.7 min.", "Together these used 3.2 vCPU-hours."]}}